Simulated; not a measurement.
{"title": "Diffusion of C through RhAl, as an interstitial", "series": ["C in intermetallic compounds, between the sites", "Light impurities in RhAl, between the sites"], "method": "Plane-wave PAW DFT in VASP 6.6.1, in a neutral periodic cell of the ideal crystal, of fixed size, with no spin–orbit coupling. The supercells have no spin, though PBEsol tested the guest's main structures for a moment. The learned potentials PET-OMat-S 1.0 and PET-MAD-S 1.6 proposed structures and shaped the optimiser's steps, and give none of the values. r²SCAN relaxed them with quicker settings: a coarse 2×2×2 k-mesh, a smearing of 0.2 eV, a cutoff of 400 eV, and softer PAW datasets, some with fewer semicore shells. Those also gave the guest's force constants, by central differences with the host held still. Its final energies are single points at 500 eV, with the recommended or harder datasets, on a 5×5×5 mesh in the coarse mesh's density (Harris's energy), extrapolated from a smearing of 0.1 eV to none. For those each structure was given any symmetry that it had within 0.1 Å, and stretched to those datasets' lattice, which was relaxed at 800 eV. r²SCAN+rVV10, PBEsol and RPBE gave single points at those structures on the coarse mesh, stretched to each one's own lattice (for r²SCAN+rVV10 only to first order, by the pressure), and take r²SCAN's correction for the mesh and its force constants. Each relaxed its own gases and elements.", "search": "Between them the potentials found 8 forms and tried 47 paths. r²SCAN's runs on those that could matter numbered 3 for single points, 1 for relaxations and 1 for searches for saddles. Each new saddle that converged was followed down to its ends. Twenty random cases were searched again, harder and from another seed but with the same potentials. They gave no path that was over 0.02 eV (1%) lower. The guest may push out a host atom that stays near, but the crystal has no other defect. In a real film, grain boundaries are often much faster than the lattice.", "definitions": "A migration barrier is the highest saddle of the lowest path found on which the guest can travel without end in those directions, over its lowest form. Directions are on the conventional cell's three axes. The diffusivity is a lone interstitial's, from harmonic transition-state theory for each hop found, summed over the crystal's network of them. It counts only the guest's own vibrations, and leaves out the host's, tunnelling, recrossing, expansion, melting and changes of phase. The theory fails where a barrier is under a few kT, and an error of 0.1 eV is 0.75 decades at 400 °C. The activation energy and D₀ are those of the tangent to ln D against 1/kT. The permeability is the interstitials' steady flux times a film's thickness, with 1 bar of each named gas on one side and no guest on the other. It assumes a dilute solution, surfaces in equilibrium with the gases, and that no compound of the guest forms, so under a reactive gas it's only a coefficient, to be scaled down to the guest's real activity. A relaxation volume is the defect's swelling of the crystal at a fixed shape: the rise in the cell's pressure times its volume, over the bulk modulus for an even scaling of the perfect crystal. A free crystal's can differ much where the crystal is anisotropic or its atoms shift under pressure, and a small one even in sign. The strain energy is roughly what the even swelling would release, and hasn't been taken off.", "known_errors": "The main method was set against measurements of B, C, N or O in compounds: 1 of its activation energies was off by 8% (0.17 eV too high). That had too few cases for a verdict. Any other quantity here is unchecked. In tests, a still finer mesh moved barriers by up to 0.04 eV (3%) in eight cases, harder datasets at 600 eV by up to 0.01 eV (1%) in six, and a self-consistent density by as much in five. The fine mesh's own correction can be 0.2 eV (about 10%), so the path that the coarse one chose may not be quite the lowest. The cell's size wasn't tested. Relaxation volumes come from the coarse mesh, and were up to 12% off for five interstitials, and probably about 20% for copper's vacancy, though one doubtful test gave 50%. A hop that seemed to lie well under the highest had only one single point, which can miss its top.", "host": {"name": "RhAl", "structure": "CsCl type", "space_group": "Pm-3m (221)", "r²SCAN lattice constants, Å": [2.979, 2.979, 2.979], "r²SCAN bulk modulus, under a uniform stretch with no relaxation, GPa": 214, "supercell": "108 sites, about 13 Å or more from their images", "formation energy, eV per atom": {"r²SCAN": -1.17, "r²SCAN+rVV10": -1.16, "PBEsol": -1.09, "RPBE": -1.07}, "r²SCAN mean Bader charges, e": {"Rh": -2.08, "Al": 2.08}}, "traps": "In r²SCAN, the Al vacancy binds this guest by 0.53 eV. In r²SCAN, the Rh vacancy binds this guest by 1.31 eV. Such traps lower the effective diffusivity, but not the steady permeation by interstitials.", "values": {"migration barrier in all three dimensions, eV": {"static": {"r²SCAN": 0.44, "r²SCAN+rVV10": 0.45, "PBEsol": 0.43, "RPBE": 0.39}, "with zero-point energies": {"r²SCAN": 0.4, "r²SCAN+rVV10": 0.41, "PBEsol": 0.39, "RPBE": 0.35}}, "agreement": "r²SCAN, r²SCAN+rVV10, PBEsol and RPBE put the lowest static barrier from 0.39 to 0.45 eV, a spread of 14% of r²SCAN's value.", "diffusivity": {"log₁₀ D, with D in m²/s": {"100 °C": {"r²SCAN": -12.1, "r²SCAN+rVV10": -12.2, "PBEsol": -11.9, "RPBE": -11.4}, "400 °C": {"r²SCAN": -9.6, "r²SCAN+rVV10": -9.6, "PBEsol": -9.5, "RPBE": -9.2}, "800 °C": {"r²SCAN": -8.3, "r²SCAN+rVV10": -8.4, "PBEsol": -8.3, "RPBE": -8.1}}, "activation energy at 400 °C, eV": {"r²SCAN": 0.43, "r²SCAN+rVV10": 0.44, "PBEsol": 0.42, "RPBE": 0.38}, "log₁₀ D₀ at 400 °C, with D₀ in m²/s": {"r²SCAN": -6.3, "r²SCAN+rVV10": -6.3, "PBEsol": -6.3, "RPBE": -6.3}}, "log₁₀ of the permeability, in atoms m⁻¹ s⁻¹": {"under CH₄ and H₂": {"100 °C": {"r²SCAN": -51.5, "r²SCAN+rVV10": -50.7, "PBEsol": -48.1, "RPBE": -46.1}, "400 °C": {"r²SCAN": -16.1, "r²SCAN+rVV10": -15.7, "PBEsol": -14.3, "RPBE": -13.2}, "800 °C": {"r²SCAN": 0.5, "r²SCAN+rVV10": 0.8, "PBEsol": 1.7, "RPBE": 2.4}}}}, "the lowest form, in r²SCAN": {"form": "The guest lies 1.49 Å from the nearest site, which is one of Al.", "guest's nearest atoms' distances, Å": {"Al": [1.85, 1.85], "Rh": [2.13, 2.13, 2.13, 2.13]}, "guest's Bader charge, e": -1.68, "guest's Bader volume, Å³": 10.4, "quanta of the guest's vibrations, meV": [65, 65, 112], "relaxation volume, Å³": 11.5, "strain energy of the fixed cell, eV": 0.06, "atoms around the guest (x y z from it, Å)": "Al 0.00 0.00 -1.85; Al 0.00 0.00 1.85; Rh -1.51 -1.51 0.00; Rh 1.51 1.51 0.00; Rh -1.51 1.51 0.00; Rh 1.51 -1.51 0.00; Al -2.99 0.00 1.52; Al 0.00 -2.99 1.52; Al 0.00 2.99 -1.52; Al 2.99 0.00 -1.52; Al 0.00 2.99 1.52; Al 2.99 0.00 1.52; Al -2.99 0.00 -1.52; Al 0.00 -2.99 -1.52"}, "the highest saddle for travel in all three dimensions, in r²SCAN": {"on a hop in which": "the guest moves 1.49 Å", "form": "The guest lies 1.58 Å from the nearest site, which is one of Rh.", "guest's nearest atoms' distances, Å": {"Al": [1.94, 1.94, 2.39, 2.39], "Rh": [1.94, 1.94]}, "guest's Bader charge, e": -1.8, "guest's Bader volume, Å³": 11.5, "quanta of the guest's vibrations across the path, meV": [67, 100], "relaxation volume, Å³": 12.1, "strain energy of the fixed cell, eV": 0.07, "atoms around the guest (x y z from it, Å)": "Al 0.00 1.00 -1.67; Al 0.00 1.00 1.67; Rh -1.86 -0.56 0.00; Rh 1.86 -0.56 0.00; Al 0.00 -1.91 1.43; Al 0.00 -1.91 -1.43; Rh 1.53 2.40 0.00; Rh -1.53 2.40 0.00; Rh 1.53 -0.54 2.99; Rh -1.53 -0.54 2.99; Rh 1.53 -0.54 -2.99; Rh -1.53 -0.54 -2.99"}, "path": {"about": "These hops can be repeated without end, with any steps between forms that differ by under 0.35 Å, which are taken to have no barrier and aren't listed. Energies here are r²SCAN's with the quicker settings, which can be 0.1 eV or more off, over form A, which is the lowest. A form with no energy wasn't fully relaxed in DFT, and its shape may be a learned potential's.", "forms": {"A": {"energy, eV": 0.0, "form": "The guest lies 1.49 Å from the nearest site, which is one of Al.", "guest's nearest atoms' distances, Å": {"Al": [1.85, 1.85], "Rh": [2.13, 2.13, 2.13, 2.13]}}, "B": {"energy, eV": null, "form": "The guest lies 1.49 Å from the nearest site, which is one of Rh.", "guest's nearest atoms' distances, Å": {"Rh": [1.89, 1.89], "Al": [2.1, 2.1, 2.1, 2.1]}}}, "hops": [{"from": "A", "to": "B", "in which": "the guest moves 1.49 Å", "top, eV": 0.5}, {"from": "B", "to": "A", "in which": "the guest moves 1.49 Å", "top, eV": 0.5}]}, "run_times": ["a perfect crystal, relaxed in r²SCAN in VASP, 5 runs (1 to 2 atoms): 44 to 87 s each on 32 vCPUs (AMD EPYC, Intel Xeon).", "a perfect crystal, relaxed in PBEsol in VASP, 4 runs (1 to 2 atoms): 27 to 49 s each on 32 vCPUs (AMD EPYC).", "a perfect crystal, relaxed in RPBE in VASP, 4 runs (1 to 2 atoms): 27 to 59 s each on 32 vCPUs (AMD EPYC, Intel Xeon).", "a perfect crystal, relaxed in r²SCAN+rVV10 in VASP, 4 runs (1 to 2 atoms): 52 to 92 s each on 32 vCPUs (AMD EPYC).", "a reference gas, relaxed in r²SCAN in VASP, with its vibrations, 2 runs (2 to 5 atoms): 197 to 443 s each on 16 vCPUs (AMD EPYC).", "a reference gas, relaxed in PBEsol in VASP, with its vibrations, 2 runs (2 to 5 atoms): 195 to 223 s each on 16 vCPUs (AMD EPYC).", "a reference gas, relaxed in RPBE in VASP, with its vibrations, 2 runs (2 to 5 atoms): 90 to 269 s each on 16 vCPUs (AMD EPYC, Intel Xeon).", "a reference gas, relaxed in r²SCAN+rVV10 in VASP, with its vibrations, 2 runs (2 to 5 atoms): 550 to 2,214 s each on 16 vCPUs (AMD EPYC).", "single points in r²SCAN and r²SCAN+rVV10 in VASP, with Bader charges by critic2, and r²SCAN's levels on the fine mesh, 3 runs (108 to 109 atoms): 2,044 to 4,330 s each on 32 vCPUs (AMD EPYC).", "a PBEsol single point in VASP, on the coarse mesh, 3 runs (108 to 109 atoms): 629 to 939 s each on 16 vCPUs (AMD EPYC, Intel Xeon).", "a RPBE single point in VASP, on the coarse mesh, 3 runs (108 to 109 atoms): 753 to 1,061 s each on 16 vCPUs (AMD EPYC, Intel Xeon).", "a search for forms and paths with the learned potential PET-OMat-S 1.0, which only proposes structures (109 atoms): 496 s on 8 vCPUs (AMD EPYC).", "a search for forms and paths with the learned potential PET-MAD-S 1.6, which only proposes structures (109 atoms): 697 s on 8 vCPUs (AMD EPYC).", "the choice of the next runs, with any further paths from the learned potential PET-OMat-S 1.0, 3 runs: 2 to 3 s each on 4 vCPUs (AMD EPYC).", "a r²SCAN single point in VASP, to screen a proposed structure, 3 runs (109 atoms): 410 to 699 s each on 16 vCPUs (AMD EPYC).", "a r²SCAN relaxation in VASP, with the guest's force constants (109 atoms): 1,410 s on 32 vCPUs (Intel Xeon).", "a r²SCAN search for a saddle in VASP, with the guest's force constants and a descent to its ends (109 atoms): 3,025 s on 32 vCPUs (AMD EPYC).", "PBEsol single points in VASP, with and without spin, 2 runs (109 atoms): 1,514 to 1,535 s each on 16 vCPUs (Intel Xeon)."]}